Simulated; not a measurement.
{"formula": "CrRhIr2", "space_group": "Ama2", "property": "magnetic ground state among collinear orders", "method": {"name": "r²SCAN", "program": "dft", "known_error": "On metals of V to Ni other than oxides and halides in our tests, it told rightly whether a magnet has a net moment or is an antiferromagnet in 82 of 96, made strong magnets' net moments 14% too large on average, and gave moments to 13 of 22 that have no magnetic order. Its competing phases and elements may have used any of our builds. Put on one zero, their energies agreed within 0.13 meV per atom in nine of ten, but about one magnetic run in fifty ended in another state."}, "notes": ["The moments are spins alone, and a site's is that within a sphere whose radius is about 0.4 of its atom's shortest bond.", "The values with spin–orbit coupling rest on a further run, with no atom moved and the spins started along c. All the others leave it out.", "r²SCAN puts the magnetic metals Cr, Fe and Co too low in energy beside many of their compounds, so one that has been made can seem unstable, most of all where that element is among its competing phases.", "Plain r²SCAN's moments in the antiferromagnetic metals that we tested were about right where the measured ones are large, but 1 to 2 μB too high where those are about 2 μB or less. Plain r²SCAN also gives moments, small or large, to many metals that have no magnetic order."], "caution": "Some of these results are doubtful; see the notes after them.", "values": {"magnetic_order": "antiferromagnetic", "kind_of_order_is_decided_in_this_method": false, "net_moment_μB_per_formula_unit": 0.0, "site_moments_μB": {"Cr": [2.22, -2.22]}, "with_spin_orbit": {"sizes_of_spin_moments_μB": {"Cr": 2.24}}, "without_it_on_the_same_k_points": {"sizes_of_spin_moments_μB": {"Cr": 2.23}}, "list_of_orders": [{"order": "the ground state's order (spins opposed in half of the Cr–Cr pairs at 3.79 Å and none at 5.41 Å)", "energy_meV_per_magnetic_atom": -0.8}, {"order": "parallel spins", "energy_meV_per_magnetic_atom": 0}, {"order": "spins opposed in all of the Cr–Cr pairs at 3.79 Å and none at 5.41 Å", "energy_meV_per_magnetic_atom": 25}, {"order": "spins opposed in 1/3 of the Cr–Cr pairs at 3.79 Å and 2/3 at 5.41 Å", "energy_meV_per_magnetic_atom": 50}]}, "structure": {"cell": {"a": 4.305, "b": 9.38, "c": 5.403}, "sites": [["Cr", "4b", 0.25, 0.1675, 0], ["Rh", "4b", 0.25, 0.4164, 0.2524], ["Ir", "4b", 0.25, 0.1685, 0.5008], ["Ir", "4b", 0.25, 0.4156, 0.7469]], "relaxed_in": "r²SCAN", "starting_structure": "a calculated one from the Open Quantum Materials Database"}, "ground_state": {"method": "r²SCAN", "program": "dft", "energy_above_hull_meV_per_atom": 34}, "notes_on_the_results": {"notes": ["By their coarse meshes of k-points, the list's energies can be several meV off.", "The magnetic order is undecided, since the lowest states are too close to rank with confidence. One of them has a net moment of 1.2 μB per formula unit, and the values are for another. Spins are opposed in half of the Cr–Cr pairs at 3.79 Å and in half at 3.81 Å. The spins form (100) layers 2.2 Å apart, two up and two down.", "This is the lowest state found from 12 collinear starts. The list's distances and energies, per Cr, are from rougher runs with fewer k-points, on the structure relaxed from parallel spins. With the two compared states relaxed and with the full k-points, this state lies 4.0 meV per Cr below parallel spins. The list leaves out further states, from +56 up.", "By our own fit to the orders' energies, the couplings compete. So a non-collinear order, which this search leaves out, may be lower.", "In its magnetic order, a distortion shifts atoms by up to 0.02 Å, which is averaged out in the structure that is given."]}}